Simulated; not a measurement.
{"formula": "Pd3Ag2Sn", "space_group": "Cmmm", "property": "plasma frequency and Fermi velocity", "method": {"name": "r²SCAN", "program": "The DFT code and BoltzTraP2 26.3.1", "known_error": "In our tests on 28 metals, its plasma frequencies missed the measured ones by 13% in the median and were mostly too high, most of all in the magnets Fe and FeSn, at 1.7 and 2.6 times the measured."}, "notes": ["BoltzTraP2 interpolated the bands from 2323 irreducible k-points. The sums over the Fermi surface are at 300 K, without spin–orbit coupling. The plasma frequency is Drude's, unscreened. All electrons are taken to have one mean free path λ, which isn't calculated. Correlations that make electrons heavier are left out."], "values": {"plasma_frequency_eV": 5.62, "rms_fermi_velocity_1e5_m_per_s": 9.02, "resistivity_times_mean_free_path_1e-16_ohm_m2": 14.6, "lowest_plasma_frequency_eV": 4.45, "highest_plasma_frequency_eV": 7.03, "resistivity_times_mean_free_path_along_best_axis_1e-16_ohm_m2": 9.72, "resistivity_times_mean_free_path_along_worst_axis_1e-16_ohm_m2": 20.4}, "structure": {"cell": {"a": 4.268, "b": 12.469, "c": 3.724}, "sites": [["Pd", "2a", 0, 0, 0], ["Pd", "4i", 0, 0.3408, 0], ["Ag", "4j", 0, 0.1736, 0.5], ["Sn", "2c", 0.5, 0, 0.5]], "relaxed_in": "r²SCAN", "starting_structure": "a calculated one from the Alexandria database"}, "ground_state": {"method": "r²SCAN", "program": "dft", "energy_above_hull_meV_per_atom": 42, "magnetic_order": "none"}, "notes_on_the_results": {"notes": ["The plasma frequency is 7.03 eV along c, 5.05 along b and 4.45 along a, with a root mean square of 5.62. On their own k-mesh, these sums have 0.25 states per eV and atom at the Fermi level.", "The resistivity times λ is 9.72 × 10⁻¹⁶ Ω m² along c, 18.8 along b and 20.4 along a, with a harmonic mean of 14.6."]}, "run_times": {"this_property": ["r²SCAN single point with band energies (6 atoms, 448 k-points, bands at 129 k-points): 16 s on 4 vCPUs (AMD EPYC).", "r²SCAN single point with band energies, 7 runs (6 atoms, 448 k-points): from 8 s (bands at 320 k-points) to 15 s (bands at 1,162 k-points) on 16 vCPUs (AMD EPYC), summing to 79 s.", "BoltzTraP2, band interpolation and Boltzmann transport, 4 runs (6 atoms): from 5 s (3 bands, 129 irreducible k-points) to 29 s (5 bands, 2,323 irreducible k-points) on 4 vCPUs (AMD EPYC), summing to 54 s.", "Together these used 26 vCPU-minutes."]}}